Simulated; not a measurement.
{"formula": "RbRh2BiSb", "space_group": "I4mm", "property": "orbital make-up of the electronic states", "method": {"name": "r²SCAN+rVV10, with Löwdin's projections of the states", "program": "our DFT code", "known_error": "In our tests on 61 crystals, our DFT code and VASP agreed within 0.05 eV on a centre and 1 point on a share nine times in ten, but another choice of orbitals often changes a share by 10 to 60% of itself, and typically moves a centre by 0.1 eV, or by 0.3 for an early metal's d and 0.7 for a metal's p."}, "notes": ["Our DFT code projects the states on free atoms' orbitals, made orthogonal by Löwdin's method, and our own script averages over energy, so counts and shares are approximate.", "A shell's centre is the mean energy of the middle 80% of its filled states, over all its element's atoms, and its marks are the means around their 10% and 90% points. Its count includes its share of the bonds, so a formally empty shell has one too.", "Energies are from the Fermi level, and states are counted down to −12 eV, or −17 for Rb 4p, Bi 6s, Bi 6p, Sb 5s and Sb 5p. A shell may have gaps between its marks, so its centre is a mean and needn't be a level. Weight in a distant band can pull a mark far out, and the centre too.", "Densities of states are of both spins, and are converged to about 5%, except beside narrow peaks and in dips. Those at the Fermi level are averaged over about 0.1 eV, so beside a steep edge they take in its tail.", "The empty d shell of Rb isn't projected on, though those of Ca, Sr and Ba are. So the other atoms' figures take in part of that weight, and can read up to about a fifth higher than they would beside one of those three.", "The rest of the states lies in shells that aren't named, such as most elements' outer s, or in no orbital, as between the atoms. Most metals' empty p shells aren't projected on, so their neighbours' counts and shares take in part of that weight.", "These states are calculated without spin–orbit coupling, which would split Bi 6p, Rb 4p and Sb 5p."], "values": {"filled_shells": {"Rb 4p": {"electrons_per_atom": 6.0, "centre_eV": -12.76, "lower_mark_eV": -13.0, "upper_mark_eV": -12.4}, "Rh 4d": {"electrons_per_atom": 8.4, "centre_eV": -2.88, "lower_mark_eV": -4.6, "upper_mark_eV": -1.5}, "Bi 6s": {"electrons_per_atom": 1.7, "centre_eV": -11.6, "lower_mark_eV": -12.4, "upper_mark_eV": -7.9}, "Bi 6p": {"electrons_per_atom": 3.4, "centre_eV": -3.35, "lower_mark_eV": -4.9, "upper_mark_eV": -1.1}, "Sb 5s": {"electrons_per_atom": 1.6, "centre_eV": -10.05, "lower_mark_eV": -10.6, "upper_mark_eV": -5.5}, "Sb 5p": {"electrons_per_atom": 3.5, "centre_eV": -3.58, "lower_mark_eV": -5.0, "upper_mark_eV": -1.2}}, "states_at_the_fermi_level_per_eV_per_atom": 0.34, "mean_states_per_eV_per_atom_in_ranges_from_the_fermi_level": {"−1.5 to 0 eV": 0.31, "−0.3 to 0 eV": 0.26, "0 to 0.3 eV": 0.51, "0 to 1.5 eV": 0.69}, "shares_at_the_fermi_level_percent": {"Rh 4d": 40, "Bi 6p": 24, "Sb 5p": 21, "Sb 5s": 1, "Bi 6s": 1, "the rest": 13}, "states_at_the_fermi_level_per_eV_per_atom_of_its_element": {"Rh 4d": 0.34, "Bi 6s": 0.013, "Bi 6p": 0.41, "Sb 5s": 0.014, "Sb 5p": 0.36}}, "structure": {"cell": {"a": 4.196, "c": 14.993}, "sites": [["Rb", "2a", 0, 0, 0], ["Rh", "4b", 0, 0.5, 0.2401], ["Bi", "2a", 0, 0, 0.3495], ["Sb", "2a", 0, 0, 0.6416]], "relaxed_in": "r²SCAN+rVV10", "starting_structure": "a calculated one from the Open Quantum Materials Database"}, "ground_state": {"method": "r²SCAN+rVV10", "program": "our DFT code", "energy_above_hull_meV_per_atom": 9, "magnetic_order": "none"}, "notes_on_the_results": {"notes": ["Within 1.5 eV of the Fermi level the density of states, per eV and atom and averaged over about 0.1 eV, is highest (1.11) at +0.50 eV. It stays above half of that from +0.18 to +1.43 eV. Within 1.5 eV of the Fermi level it is lowest (0.22) at −0.30 eV."]}, "run_times": {"this_property": ["Our DFT code, r²SCAN+rVV10 single point with density of states (5 atoms, 9×9×9 k-mesh, 16×16×16 k-mesh for the density of states): 43 s on 16 vCPUs (Intel Xeon)."]}}